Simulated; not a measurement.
{"step": "MoF2* + H* → MoF* + HF*", "face": "Mo₃Si(110)", "about": "Part of a network of reactions for the thermal atomic layer deposition of Mo3Si on itself. The slab was cut from the crystal at rev-vdW-DF2's lattice (a = 4.891 Å), and is 6.7 Å thick, with its lowest 44% of atoms held and Si outermost. In rev-vdW-DF2 it had the lowest surface energy of 15 endings of 5 low-index faces that aren't polar, each in its smallest cell, at chemical potentials midway between those of the film's equilibria with its two neighbouring solids. In rev-vdW-DF2's tests of this slab with Cl, CO and an adatom, a finer k-mesh than the energies' moved an energy of adsorption by up to 0.008 eV (0.5%), a wider cell (where the site was the same) by 0.005 eV (0.3%), and more held layers by 0.05 eV (3.1%), where the percentages are of those energies' mean size.", "method": "Plane-wave PAW DFT in our DFT code. rev-vdW-DF2 made the structures and vibrations, from starts that learned potentials proposed, and r²SCAN+rVV10, optB88-vdW and RPBE are single points on those structures. optB88-vdW is close kin to rev-vdW-DF2, so their agreement shows little, and RPBE has no dispersion, so it binds large fragments too weakly. A star marks what is adsorbed. Each fragment is alone in its cell on a clean face, where a film that grows is crowded and rough. Energies are electronic, with no zero-point energy unless they say so. The slab is Mo48Si24, with its lowest 32 atoms held, in a cell of 1.35 nm² by 22.5 Å, with a dipole correction. Its k-mesh is 2×2 shifted for structures and 3×3 shifted for energies, which are extrapolated from a Gaussian smearing of 0.2 eV. Each energy had a search for lower electronic states. rev-vdW-DF2's also tested for a magnet, and the other methods have spin only where it found one. Wavenumbers are with the slab held still, so by the reduced mass the stretch of a bond to one of its atoms is too low, by up to about half where that atom is much the lighter. Reactants and products are each at their lowest found, and apart, from runs that aren't among those timed here. Atoms count as bonded within 1.22 times the sum of their covalent radii plus 0.1 Å, and hollows of different stacking aren't told apart.", "search": "The learned potential PET-MAD began 18 scans and 40 guesses with the bonds half made, and refined the lowest, which it also tried at 24 other places. Another learned potential climbed from 32 copies of the lowest tops. DFT tried 2 of the lowest paths, and a lower one may exist. Moves between sites and conformers are taken to be faster than the step. One calculator jumped between all these structures, which is the likely cause of any warning on its trajectory's energy.", "known_errors": ["Against 15 barriers of small molecules on Ru, Rh, Ir and NiAl, derived from measurements (three are those of functionals that match molecular beams, one of them RPBE), the mean absolute error was 0.41 eV (46% of the mean size) in rev-vdW-DF2, 0.50 (55%) in r²SCAN+rVV10, 0.35 (39%) in optB88-vdW and 0.16 (18%) in RPBE. On average rev-vdW-DF2 put the 7 from the gas 0.56 eV (77%) too low, the 5 splittings on the surface 0.29 eV (31%) too low and the 3 recombinations 0.28 eV (22%) too high. In rev-vdW-DF2, 29 differences between them of over 0.2 eV (0.87 on average) were 58% off, and 86% had the right sign. So rev-vdW-DF2 missed our pass mark (0.2 eV and 25%, with differences under 50% off and 85% right in sign). RPBE met it. Trends between faces are barely tested. No measured case had a halogen, a precursor or a large ligand, or was on Mo or a silicide.", "In all 26 whole reactions that were checked against tabulated enthalpies (of metal halides, carbonyls and RuO₄), all four methods put the way from the gaseous precursor to the film too far uphill, by a mean 1.6 to 1.9 eV a molecule (47% to 57% of the mean size). Their spread doesn't show this error, and how it's shared among the steps is unknown.", "A random 162 steps were searched again on PET-MAD alone, about three times as hard and from another seed. In rev-vdW-DF2 its top was over 0.1 eV lower (about 14% of a typical barrier) in 24, and that much higher in 11. Only 10 of the lower ones were converged saddles that lead to the products, and those were at most 0.5 eV lower.", "As a test of the program alone, VASP made r²SCAN+rVV10 single points on the same structures for 1099 steps of smaller fragments without spin. Its barriers differed from our DFT code's by a mean 0.004 eV (0.6% of their mean size), and by at most 0.03."], "outcome": "The top is a saddle that was converged on DFT's forces, with a negative curvature along its mode. DFT relaxations from its two sides gave the structures before and after it. Those could stop at 0.05 eV/Å, so either may be a shelf and no true minimum. It's the highest point of a path of several stages, not all of which DFT followed.", "top_above_the_reactants_eV": {"rev-vdW-DF2": 1.25, "r²SCAN+rVV10": 1.31, "optB88-vdW": 1.22, "RPBE": 1.08, "range": "0.23 eV, 19% of their mean size (0.09 eV without RPBE)"}, "reaction_energy_eV": {"rev-vdW-DF2": 0.54, "r²SCAN+rVV10": 0.57, "optB88-vdW": 0.57, "RPBE": 0.39, "range": "0.18 eV, 35% of their mean size (0.03 eV without RPBE)", "signs": "agree"}, "rates": {"about": "By transition-state theory, at kT/h over the highest in free energy of the top and the two sides, with no tunnelling, diffusion or count of equivalent paths. Where two fragments meet, a constant is per site, and is to be multiplied by both coverages. The adsorbate's atoms vibrate harmonically on a rigid slab, with imaginary modes and those under 50 cm⁻¹ raised to that, which understates the entropy of what is loosely bound.", "°C": [200, 300, 400], "forward": {"rev-vdW-DF2_zero_point_change_to_the_top_eV": -0.08, "rev-vdW-DF2_prefactor_over_the_top_at_300_°C_per_s": "7.3e+12", "log10_rate_constant_per_s": {"rev-vdW-DF2": [0.3, 2.6, 4.2], "r²SCAN+rVV10": [-0.3, 2.1, 3.8], "optB88-vdW": [0.7, 2.9, 4.4], "RPBE": [2.1, 4.1, 5.4], "range": [2.4, 2.0, 1.6], "range_without_RPBE": [1.0, 0.8, 0.6]}}, "backward": {"rev-vdW-DF2_zero_point_change_to_the_top_eV": -0.12, "rev-vdW-DF2_prefactor_over_the_top_at_300_°C_per_s": "3.2e+11", "log10_rate_constant_per_s": {"rev-vdW-DF2": [5.2, 6.3, 7.1], "r²SCAN+rVV10": [4.9, 6.0, 6.8], "optB88-vdW": [5.9, 6.8, 7.5], "RPBE": [5.4, 6.5, 7.2], "range": [1.0, 0.8, 0.7], "range_without_RPBE": [1.0, 0.8, 0.7]}}}, "in_rev-vdW-DF2": {"apart": {"MoF2*": "Mo to 3 Mo and 3 Si", "H*": "H to 3 Mo", "MoF*": "Mo to 3 Mo and 3 Si", "HF*": "no bond to the slab"}, "along_the_path": {"before": {"eV_against_the_top_on_the_structures_mesh": -1.33, "parting_Mo1–F2_Å": 1.91, "forming_F2–H4_Å": 2.47, "bonded": "Mo to 2 Mo and 2 Si; H to 1 Mo"}, "top": {"eV_against_the_top_on_the_structures_mesh": 0.0, "parting_Mo1–F2_Å": 2.16, "forming_F2–H4_Å": 1.22, "bonded": "Mo to 2 Mo and 2 Si; H to 1 Mo"}, "after": {"eV_against_the_top_on_the_structures_mesh": -0.3, "parting_Mo1–F2_Å": 2.45, "forming_F2–H4_Å": 0.97, "bonded": "Mo to 2 Mo and 2 Si"}}, "at_the_top": {"bonds_to_the_slab_Å": {"Mo1–Si(s)": [2.5, 2.63], "Mo1–Mo(s)": [2.57, 2.63], "H4–Mo(s)": [2.16]}, "own_bonds_Å": {"Mo1–F2": 2.16, "Mo1–F3": 1.89, "Mo1–H4": 2.02, "F2–H4": 1.22}, "bader_charge_e": -0.09, "bader_charges_e": {"Mo1": 0.95, "F2": -0.65, "F3": -0.62, "H4": 0.23}, "work_function_eV": {"clean": 4.7, "with_it": 5.32}, "d_band_centre_of_the_bonded_atoms_when_clean_eV": -0.28, "largest_move_of_a_slab_atom_Å": 0.09, "wavenumbers_cm-1": "1040i 56 78 100 121 181 199 218 407 593 612 1124", "structure_Å": "Mo1 0.00 0.00 1.55; F2 -1.48 1.15 2.63; F3 1.03 -0.28 3.11; H4 -1.24 1.60 1.52; Mo(s) 0.29 -1.48 -0.54; Mo(s) -0.53 1.54 -0.52; Si(s) -2.06 -0.65 0.05; Si(s) 1.86 0.70 0.02"}}, "run_times": ["a search for a fragment's poses with the learned potential PET-MAD (75 atoms): 511 s on 16 vCPUs (AMD EPYC).", "a search for a step's saddles with the learned potential PET-MAD (76 atoms): 1,818 s on 16 vCPUs (AMD EPYC).", "rev-vdW-DF2 search for a saddle and its ends in our DFT code, with the learned potential PET-MAD choosing the steps, 2 runs (76 atoms): 711 to 1,342 s each on 16 vCPUs (AMD EPYC).", "rev-vdW-DF2 relaxation of a slab in our DFT code (72 atoms): 31 s on 16 vCPUs (AMD EPYC).", "rev-vdW-DF2 single point on a slab in our DFT code, with a search for lower electronic states, 3 runs (72 to 76 atoms): 19 to 381 s each on 16 vCPUs (AMD EPYC).", "r²SCAN+rVV10 single point on a slab in our DFT code, with a search for lower electronic states, 2 runs (72 to 76 atoms): 95 to 173 s each on 16 vCPUs (AMD EPYC).", "optB88-vdW single point on a slab in our DFT code, with a search for lower electronic states, 2 runs (72 to 76 atoms): 30 to 59 s each on 16 vCPUs (AMD EPYC).", "RPBE single point on a slab in our DFT code, with a search for lower electronic states, 2 runs (72 to 76 atoms): 39 to 57 s each on 16 vCPUs (AMD EPYC).", "searches for saddles and their ends with a learned potential, and not DFT (76 atoms): 18 s on one shared H100.", "rev-vdW-DF2 force constants of an adsorbate by finite differences in our DFT code (76 atoms): 451 s on 16 vCPUs (AMD EPYC)."]}